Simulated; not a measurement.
{"formula": "V12RhSn3", "space_group": "Pmmm", "property": "relaxed structure and formation energy", "method": {"name": "r²SCAN", "program": "dft", "known_error": "On magnetic metals in our tests, it missed measured formation enthalpies by 0.08 eV per atom and volumes by 2% on average. Its competing phases and elements may have used any of our builds. Put on one zero, their energies agreed within 0.13 meV per atom in nine of ten, but about one magnetic run in fifty ended in another state."}, "notes": ["A learned potential took the relaxation's first steps, and DFT finished it. No distortion of lower symmetry was looked for, except any that an order of spins or orbitals brings, so the crystal may be unstable against one.", "The values with spin–orbit coupling rest on a further run, with no atom moved and the spins started along c. All the others leave it out.", "The hull is built from a list of measured and predicted phases of these elements, in the same method. Most of those were relaxed by a learned potential and then loosely by DFT, which in a few left the potential's cell as it was.", "In our tests the cohesive energies of 22 transition metals missed by 0.4 eV per atom on average, and a compound carries its elements' errors in proportion.", "The states at the Fermi level are averaged over about 0.1 eV.", "A label such as V1 counts that element's sites, in the structure's order.", "The formation energy is relative to bcc V, fcc Rh and grey Sn.", "Our list of phases has no other structure of this formula, so none was compared.", "r²SCAN puts grey tin, the reference for Sn, about 0.1 eV per atom too far below white tin, the metal (against the real difference in Mehl et al., arXiv:2010.07168). So a metal's formation energy can be about 0.1 eV too high for each Sn atom, as our fit to measured intermetallics also finds, with a wide scatter. That changes its energy above the hull only where elemental Sn is a competing phase.", "r²SCAN can give a metal moments that are too large, or that the real one lacks, and can choose the wrong order."], "caution": "Some of these results are doubtful; see the notes after them.", "structure": {"cell": {"a": 4.917, "b": 4.916, "c": 9.83}, "sites": [["V", "2m", 0, 0.2603, 0], ["V", "2n", 0, 0.2482, 0.5], ["V", "2s", 0.5, 0, 0.1148], ["V", "2s", 0.5, 0, 0.3691], ["V", "4x", 0.2541, 0.5, 0.2398], ["Rh", "1f", 0.5, 0.5, 0], ["Sn", "1h", 0.5, 0.5, 0.5], ["Sn", "2q", 0, 0, 0.2487]], "relaxed_in": "r²SCAN", "before_relaxation": {"source": "a guess, made by putting other elements into a known structure and scaling its cell", "space_group": "Pmmm", "cell": {"a": 4.908, "b": 4.916, "c": 9.866}, "sites": [["V", "2m", 0, 0.251, 0], ["V", "2n", 0, 0.2457, 0.5], ["V", "2s", 0.5, 0, 0.12], ["V", "2s", 0.5, 0, 0.3698], ["V", "4x", 0.2499, 0.5, 0.2502], ["Rh", "1f", 0.5, 0.5, 0], ["Sn", "1h", 0.5, 0.5, 0.5], ["Sn", "2q", 0, 0, 0.2519]]}}, "values": {"formation_energy_eV_per_atom": -0.159, "energy_above_hull_meV_per_atom": 42, "cohesive_energy_eV_per_atom": 4.61, "band_gap_eV": 0.0, "states_at_fermi_level_per_eV_per_atom": 0.9, "unenhanced_sommerfeld_coefficient_mJ_per_K2_per_mol_of_atoms": 2.13, "density_g_per_cm3": 7.48, "volume_Å3_per_atom": 14.85, "magnetic_order": "antiferromagnetic", "kind_of_order_is_decided_in_this_method": true, "net_moment_μB_per_formula_unit": 0.0, "formation_energy_with_spin_orbit_eV_per_atom": -0.16, "band_gap_with_spin_orbit_eV": 0.0, "states_at_fermi_level_with_spin_orbit_per_eV_per_atom": 0.9, "dimensions_of_bonding": 3, "is_polar": false, "nearest_neighbours_Å": {"V–V": 2.26, "V–Rh": 2.65, "V–Sn": 2.73}, "neighbours": {"V1 and V3": "10 V (2 at 2.26 to 2.56 and 8 at 2.92 to 3.00 Å), 2 Rh at 2.70 to 2.73 Å and 2 Sn at 2.76 to 2.79 Å", "V2 and V4": "10 V (2 at 2.44 to 2.57 and 8 at 3.02 to 3.10 Å) and 4 Sn at 2.73 to 2.77 Å", "V5": "10 V (2 at 2.42 to 2.50 and 8 at 2.92 to 3.10 Å), 1 Rh at 2.65 Å and 3 Sn (2 at 2.76 and 1 at 2.83 Å)", "Rh": "12 V (4 at 2.65, 4 at 2.70 and 4 at 2.73 Å) [distorted icosahedron]", "Sn1": "12 V (4 at 2.75, 4 at 2.77 and 4 at 2.83 Å) [icosahedron]", "Sn2": "12 V (2 at 2.73, 8 at 2.76 and 2 at 2.79 Å) [icosahedron]"}, "lowest_mixture_of_other_formulas": [{"formula": "V3Sn", "space_group": "Pm-3n", "share_of_atoms": 0.75, "formation_energy_eV_per_atom": -0.147, "structure_is_from": "the Materials Project"}, {"formula": "V3Rh", "space_group": "Pm-3n", "share_of_atoms": 0.25, "formation_energy_eV_per_atom": -0.365, "structure_is_from": "the Materials Project"}], "energy_above_that_mixture_meV_per_atom": 42}, "notes_on_the_results": {"notes": ["In its magnetic order, a distortion shifts atoms by up to 0.02 Å, which is averaged out in the structure that is given."]}, "run_times": {"relaxation_and_ground_state": ["The learned potential PET-OMat, first guess at the structure, which DFT may not use (16 atoms): 11 s on 4 vCPUs (Intel Xeon).", "r²SCAN single point, 2 runs (16 atoms): 13 s (144 k-points, light settings) and 26 s (48 k-points, spin-polarised) on 4 vCPUs (AMD EPYC).", "r²SCAN single point, 50 runs (spin-polarised): from 10 s to 4.1 min (both of those: 16 atoms, 144 k-points, light settings) on 16 vCPUs, summing to 46 min.", "r²SCAN relaxation, 2 runs (spin-polarised, 6 steps): 57 s (16 atoms, 180 k-points) and 3.0 min (32 atoms, 90 k-points) on 16 vCPUs (AMD EPYC).", "r²SCAN single point with band energies (32 atoms, 192 k-points, bands at 120 k-points, spin-polarised): 3.2 min on 16 vCPUs (AMD EPYC).", "r²SCAN single point with density of states (32 atoms, 54 k-points, 432-point k-mesh for the density of states, spin-polarised): 2.1 min on 16 vCPUs (AMD EPYC).", "r²SCAN+SOC single point with density of states (32 atoms, 54 k-points, 432-point k-mesh for the density of states): 7.9 min on 16 vCPUs (AMD EPYC).", "Together these used 17 vCPU-hours."]}}